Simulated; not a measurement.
{"formula": "CdInSbS", "space_group": "R3m", "property": "electronic permittivity and Born charges", "method": {"name": "HSE06 perturbation theory, with the ions held, on the structure from r²SCAN+rVV10", "program": "dft", "known_error": "In our tests of HSE06 on 19 crystals without moments, the electronic permittivity was typically 2% from the measured one, and at worst 35% too low."}, "notes": ["HSE06, or a U, can also open a gap in a crystal that is really a metal, and an insulator's response then doesn't apply to it.", "The structure's stability wasn't tested in HSE06."], "caution": "Some of these results are doubtful; see the notes after them.", "structure": {"cell": {"a": 4.421, "c": 21.256}, "sites": [["Cd", "3a", 0, 0, 0], ["In", "3a", 0, 0, 0.4879], ["Sb", "3a", 0, 0, 0.869], ["S", "3a", 0, 0, 0.3689]], "relaxed_in": "r²SCAN+rVV10", "starting_structure": "a guess, made by putting other elements into a structure that a learned potential had relaxed, and scaling its cell"}, "values": {"electronic_permittivity": null, "refractive_index": null, "principal_refractive_indices": null, "birefringence": null, "reflectance_below_the_gap": null, "electronic_polarisability_Å3_per_formula_unit": null, "electronic_permittivity_tensor": null, "born_charges_e": null}, "ground_state": {"method": "r²SCAN+rVV10", "program": "dft", "energy_above_hull_meV_per_atom": 70, "magnetic_order": "none"}, "notes_on_the_results": {"notes": ["The field's first k-mesh was too coarse, so HSE06's response is from a finer one.", "The numbers that follow are only as calculated, and are too unsure to count as results. In HSE06 the least direct gap is under our limit of 0.3 eV, below which the response to a field may not be converged.", "Electronic permittivity ε∞, with the ions held: 9.54 in the plane of a and b and 7.88 along c, with a mean of 8.99. Well below the gap and above the vibrations, the mean gives a refractive index of 2.998, and the birefringence is 0.283, with the lower index for a field along c.", "Born charges in e, as means over directions: Cd +2.28, In +2.39, Sb −1.87 (principal values −2.03, −2.03 and −1.55), S −2.80 (principal values −3.26, −2.57 and −2.57).", "The crystal has no gap in r²SCAN+rVV10, and a separate run found one of 0.28 eV in HSE06. Band gap in HSE06, with spin–orbit coupling: none, or under 0.05 eV, against 0.28 eV without it.", "Where the gap without exact exchange is narrow or closed, as it is here, HSE06's electronic permittivity can be far off.", "The remaining notes are on the crystal's structure and ground state.", "The ground state's bands, in r²SCAN+rVV10, touch or overlap only slightly, and that functional can close a real gap."]}, "run_times": {"this_property": ["HSE06 single point (4 atoms, 64 k-points): 10 s on 16 vCPUs (AMD EPYC).", "HSE06 DFPT permittivity and Born charges with their ground state (4 atoms, 64 k-points): 4.8 min on 16 vCPUs (AMD EPYC).", "HSE06 DFPT permittivity and Born charges with their ground state (4 atoms, 256 k-points, 864-point non-uniform k-mesh for the field's response in a reduced basis, 3×3×3 k-mesh for the exact exchange in that response): 7.3 min on 32 vCPUs (AMD EPYC).", "Together these used 5.2 vCPU-hours."]}}